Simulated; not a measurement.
{"formula": "Zn2SeS", "space_group": "R3m", "property": "point defect", "of": {"defect": "S vacancy"}, "method": {"name": "r²SCAN supercell at one k-point, searched from several starting structures in PBEsol, corrected for its size, and set against HSE06's band edges", "program": "VASP 6.6.1, with our DFT code for the band edges and the permittivity, and pydefect 0.10.1 for the correction", "known_error": "Seven anion vacancies' levels were 0.6 eV from measured ones on average; formation energies were 0.5 eV off for Schottky and Frenkel pairs, nearly all in halides, and a like calculation of neutral oxygen vacancies was 0.8 eV off."}, "notes": ["Charges from +2 to −4 were calculated, in a supercell of 48 atoms whose images lie 10.3 Å apart. There, at one mean-value k-point, away from Γ, VASP relaxed 19 defect structures with PBEsol, and then, with r²SCAN, the best at each charge that the defect held. A relaxation stops, often at its first step in the second functional, once it is predicted to gain under 4 meV more in the first or 8 meV in the second, and that gain is counted. One that runs out of steps may have up to 50 meV left. The size correction (after Kumagai and Oba) uses a static permittivity of 9.0 to 9.1 by axis.", "The remaining notes are on the crystal's structure and ground state.", "The gap in r²SCAN is typically 20 to 30% too narrow, by our tests."], "caution": "Some of these results are doubtful; see the notes after them.", "structure": {"cell": {"a": 3.908, "c": 19.163}, "sites": [["Zn", "3a", 0, 0, 0], ["Zn", "3a", 0, 0, 0.4926], ["Se", "3a", 0, 0, 0.6207], ["S", "3a", 0, 0, 0.1216]], "relaxed_in": "r²SCAN", "starting_structure": "a calculated one from the Materials Project"}, "values": {"host_band_gap_eV": 2.61, "stable_charges": [2, 0, -2], "further_charges_may_be_stable": true, "transition_levels": [{"charges": "+2/0", "above_valence_band_eV": 1.29, "below_conduction_band_eV": 1.33}, {"charges": "0/-2", "above_valence_band_eV": 2.29, "below_conduction_band_eV": 0.33}], "formation_energy_with_fermi_level_at_valence_band_top_eV": {"+2": -0.46, "+1": 1.24, "0": 2.11, "-1": 4.46, "-2": 6.68, "-3": 10.23}, "formation_energy_with_fermi_level_in_mid_gap_eV": 2.11, "growth_for_these_energies": {"favours_the_defect": "most", "chemical_potentials_from_elements_at_0_K_eV": {"S": -1.96}, "in_equilibrium_with": ["the phases into which the crystal would decompose, in its place", "elemental Zn", "solid ZnSe from the Materials Project"]}, "opposite_growth": {"chemical_potentials_from_elements_at_0_K_eV": {"S": -0.26}, "in_equilibrium_with": ["the phases into which the crystal would decompose, in its place", "elemental Se", "solid ZnS from the Materials Project"], "adds_to_formation_energy_eV": 1.7}, "capture_of_a_carrier": {"charge_before": 1, "captures": "hole", "zero_phonon_line_eV": 1.7, "relaxation_energy_eV": 1.18, "mean_phonon_energy_meV": 15, "huang_rhys_factor": 80.9, "classical_barrier_to_nonradiative_capture_eV": 0.06, "emission_peak_if_radiative_eV": null, "emission_width_at_300_K_eV": null}}, "ground_state": {"method": "r²SCAN", "program": "our DFT code", "energy_above_hull_meV_per_atom": 13, "magnetic_order": "none"}, "notes_on_the_results": {"notes": ["Aligned by the mean electrostatic potential, HSE06's valence-band top lies 0.36 eV below r²SCAN's, and its conduction-band bottom 0.22 eV above r²SCAN's, whose gap is 2.03 eV with the supercell's settings. Unless it is said below, a deep level stays put while those edges move, so its depth changes by that edge's shift.", "The level (+2/0) takes more than one electron at once (negative U), and there the charge +1 lies 0.42 eV higher. The level (0/−2) takes more than one electron at once, but there the charge −1 lies 0.06 eV higher, so near that a negative U isn't shown.", "At a charge of +2, its 4 nearest Zn (at first 2.33 to 2.37 Å away) move about 0.65 Å outwards. At a charge of 0, its 4 nearest Zn (at first 2.33 to 2.37 Å away) move by up to 0.5 Å outwards and 0.7 Å inwards. At a charge of −2, one Zn atom nearby moves 1.0 Å towards the site, and then has 1 Zn at 2.43 Å and 2 Se at 2.61 Å, while 2 other Zn atoms move 0.7 to 0.8 Å.", "These energies put the crystal 13 meV per atom above its competing phases of other formulas, which is within the functional's error, so it is taken as level with them, which narrows the chemical potentials' range or fixes them.", "At a charge of +1 the defect can capture a hole from the valence-band top, which frees 1.70 eV. The atoms then move, by 8.1 amu^½ Å in mass-weighted distance, and give 1.18 eV to phonons, so the emission peaks at 0.52 eV. Of that relaxation, 0.16 eV is the correction for the cell's size, mostly for the ions' polarisation beyond it. The motion and its forces are only those within the cell. By the forces that set off that motion, the phonons' mean energy is 15 meV, and so the Huang–Rhys factor is 81. That makes the band 0.31 eV wide at half its height in the cold, and 0.59 eV at 300 K. The two states' parabolas cross 0.06 eV up, which is the classical barrier to capture without light. Any error in HSE06's gap passes into these energies. This capture is at the level (+2/+1), 1.70 eV above the valence-band top and 0.91 eV below the conduction-band bottom. That isn't among the levels above, since the state at a charge of +1 misses being stable by 0.42 eV where it comes nearest. In that state, with one unpaired electron and 32% of the atoms' spin on one Zn, its 4 nearest Zn (at first 2.33 to 2.37 Å away) move by up to 0.4 Å outwards and 0.2 Å inwards. Stiff modes rule the phonons' mean energy, so the Huang–Rhys factor is a lower bound. By these energies so much of what the capture frees goes to phonons that it would hardly give light, so its peak and width are only for information. In our tests in GaN, this method's emission peaks were 0.15 to 0.9 eV too low.", "With the Fermi level at the valence-band top, the formation energy is 13.92 eV at a charge of −4. By these runs that charge is never stable, and in a larger cell the defect may not keep it.", "With the Fermi level less than 0.23 eV above the valence-band top its energy is below zero, so it would form until it had pushed the Fermi level back.", "The size correction reaches 2.2 eV, so the energy at a charge of −3 is less sure. Only the nearest neighbours are listed, so longer bonds may be left out. HSE06 often makes so wide a gap too narrow, by a few tenths of an eV or, in the widest, by over 2 eV, so levels may lie further from one edge or both than is given, and one just inside the true gap may be missed. The edges' error also passes into the formation energies of charged states, and of those with a shallow or localised carrier.", "Another form of this crystal is 3 meV per atom lower, so this one may be unstable to a distortion that this supercell can't hold."]}, "run_times": {"this_property": ["Our DFT code, r²SCAN single point (4 atoms, 108 k-points): 5 s on 4 vCPUs (AMD EPYC).", "Our DFT code, HSE06 single point (4 atoms, 108 k-points): 12 s on 16 vCPUs (AMD EPYC).", "Our DFT code, r²SCAN single point with band energies (4 atoms, 256 k-points, bands at 4 k-points): 6 s on 4 vCPUs (AMD EPYC).", "Our DFT code, r²SCAN DFPT Γ-point phonons, permittivity and Born charges with their ground state (4 atoms, 196 k-points, further k-points of its own for the field's response): 41 s on 4 vCPUs (AMD EPYC).", "pydefect, finite-size charge corrections, 24 runs: 2 to 4 s each on 4 vCPUs (AMD EPYC), summing to 54 s.", "Its runs, timed or not, include those on the perfect crystal, and any on an element, but not those behind its hull of competing phases."]}}